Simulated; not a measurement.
{"formula": "CoAsO2Cl", "space_group": "P2_1/m", "property": "altermagnetism and spin splitting", "method": {"name": "r²SCAN+U (U = 2.3 eV on Co)", "program": "dft", "known_error": "Its classing of a given order agreed with a second analysis for all 137 antiferromagnets in our tests, so it is as sure as the calculated order and structure."}, "notes": ["These values belong to the calculated collinear order, which may well not be the real one, and another order would have others.", "In the calculated order, spins are opposed in half of the Co–Co pairs at 3.18 Å and in all at 3.75 Å. The real crystal's pattern can be another.", "The remaining notes are on the crystal's structure and ground state.", "In our tests on oxides, the gap in r²SCAN with a U missed measured ones by 0.5 eV on average, and was about as often too wide as too narrow.", "r²SCAN+U can choose the wrong magnetic order, or give one to a crystal that really has none."], "values": {"is_altermagnet": false, "largest_spin_moment_within_a_sphere_μB": 2.63}, "structure": {"cell": {"a": 5.82, "b": 3.748, "c": 6.997, "beta": 104.55}, "sites": [["Co", "2e", 0.1914, 0.25, 0.44], ["As", "2e", 0.1567, 0.25, 0.9035], ["O", "2e", 0.9628, 0.25, 0.0853], ["O", "2e", 0.9785, 0.25, 0.65], ["Cl", "2e", 0.5422, 0.25, 0.3213]], "relaxed_in": "r²SCAN+U (U = 2.3 eV on Co)", "starting_structure": "a calculated one from the Open Quantum Materials Database"}, "ground_state": {"method": "r²SCAN+U", "program": "dft", "energy_above_hull_meV_per_atom": 88, "magnetic_order": "antiferromagnetic"}, "notes_on_the_results": {"notes": ["It isn't an altermagnet, since a translation takes one spin's atoms to the other's, which makes the two spins' bands the same at every k-point. None of the orders that were searched is one."]}}